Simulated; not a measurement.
{"formula": "AsPO4", "space_group": "Pnma", "property": "Seebeck coefficient against doping and temperature", "of": {"carriers": "holes"}, "method": {"name": "Boltzmann equation at a constant relaxation time, on r²SCAN's bands with spin–orbit coupling and without rVV10", "program": "Our DFT code and BoltzTraP2 26.3.1", "known_error": "In our only tests with gaps over 1 eV in r²SCAN, on three oxides and TiCoSb, whose gaps reach 2.2 eV, it fell short of all 14 measured coefficients, typically by a third. Our checks add no k-points between the lines that a note describes, so a value can occasionally be off by several times what they show, above all where many bands cross near an edge, as in a supercell."}, "notes": ["Each mass is that of one parabolic band with as many holes and the same conductivity or Seebeck coefficient.", "The values without an axis are for grains of all orientations side by side.", "While one sign of carrier conducts, the coefficient depends on how the relaxation time changes with energy, and not on its length. The second set of values has scattering in proportion to the density of states, which in doped crystals missed measurements by more, nearly always falling short, and sometimes had the wrong sign.", "Doping only moves the Fermi level in the static crystal's bands, which is crude at 10²¹ per cm³. Phonon drag and polarons are left out, and whether the crystal can be so doped or so heated isn't calculated.", "The remaining notes are on the crystal's structure and ground state.", "The gap in r²SCAN+rVV10 is typically 20 to 30% too narrow, by our tests."], "caution": "Some of these results are doubtful; see the notes after them.", "structure": {"cell": {"a": 8.301, "b": 5.04, "c": 7.108}, "sites": [["As", "4c", 0.2494, 0.25, 0.1998], ["P", "4c", 0.0782, 0.25, 0.819], ["O", "4c", 0.2333, 0.25, 0.9457], ["O", "4c", 0.4208, 0.25, 0.5827], ["O", "8d", 0.0971, 0.0043, 0.6863]], "relaxed_in": "r²SCAN+rVV10", "starting_structure": "a measured one from the Crystallography Open Database"}, "values": {"net_doping_per_cm3": [1e+18, 1e+19, 1e+20, 1e+21], "seebeck_coefficient_microvolt_per_K": {"300 K": [752, 554, 357, 174], "600 K": [832, 633, 435, 240], "900 K": [872, 673, 475, 278]}, "seebeck_coefficient_with_scattering_by_density_of_states_microvolt_per_K": {"300 K": [662, 464, 270, 107], "600 K": [773, 575, 377, 189], "900 K": [832, 633, 435, 242]}, "seebeck_coefficient_by_axis_microvolt_per_K": {"a": {"300 K": [777, 578, 380, 185], "600 K": [826, 628, 429, 230], "900 K": [854, 656, 457, 258]}, "b": {"300 K": [734, 536, 341, 166], "600 K": [833, 634, 437, 244], "900 K": [880, 682, 484, 288]}, "c": {"300 K": [743, 545, 349, 168], "600 K": [843, 645, 447, 254], "900 K": [890, 692, 493, 297]}}, "conductivity_over_relaxation_time_1e18_per_ohm_m_s": {"300 K": [0.0066, 0.066, 0.65, 6.0], "600 K": [0.0047, 0.047, 0.46, 4.4], "900 K": [0.0036, 0.036, 0.35, 3.4]}, "conductivity_over_relaxation_time_by_axis_1e18_per_ohm_m_s": {"a": {"300 K": [0.0075, 0.075, 0.76, 7.7], "600 K": [0.0057, 0.057, 0.57, 5.4], "900 K": [0.0041, 0.041, 0.41, 3.9]}, "b": {"300 K": [0.0091, 0.091, 0.9, 7.7], "600 K": [0.0061, 0.061, 0.6, 5.7], "900 K": [0.0048, 0.048, 0.47, 4.6]}, "c": {"300 K": [0.0031, 0.031, 0.3, 2.7], "600 K": [0.0022, 0.022, 0.22, 2.1], "900 K": [0.0018, 0.018, 0.18, 1.7]}}, "fermi_level_below_the_valence_band_top_eV": {"300 K": [-0.15, -0.09, -0.03, 0.04], "600 K": [-0.38, -0.26, -0.14, -0.02], "900 K": [-0.63, -0.45, -0.27, -0.09]}, "conductivity_mass_in_electron_masses": {"300 K": [4.3, 4.3, 4.3, 4.7], "600 K": [6.0, 6.0, 6.1, 6.4], "900 K": [7.9, 7.9, 8.0, 8.3]}, "seebeck_mass_in_electron_masses": {"300 K": [7.4, 7.4, 7.5, 7.6], "600 K": [6.9, 6.9, 6.8, 6.7], "900 K": [6.2, 6.2, 6.2, 6.1]}, "highest_power_factor_over_relaxation_time_1e10_W_per_m_K2_s": {"300 K": 18, "600 K": 25, "900 K": 26}, "doping_at_that_power_factor_per_cm3": {"300 K": 1e+21, "600 K": 1e+21, "900 K": 1e+21}, "seebeck_coefficient_at_that_power_factor_microvolt_per_K": {"300 K": 174, "600 K": 240, "900 K": 278}, "gap_of_these_bands_eV": 5.45}, "ground_state": {"method": "r²SCAN+rVV10", "program": "our DFT code", "energy_above_hull_meV_per_atom": 0, "magnetic_order": "none"}, "notes_on_the_results": {"notes": ["The bands have a gap of 5.45 eV, against a gap of 5.46 eV without spin–orbit coupling.", "Within 0.3 eV of their top, the valence bands have maxima at Γ (one valley), at a point near k = (0, 0.32, 0) (2 valleys, 0.03 eV lower), at a point near k = (0, 0.14, 0) (2 valleys, 0.07 eV lower), at the zone-boundary point k = (0, 0, 0.5) (one valley, shared by 2 bands, 0.13 eV lower) and further off at other points. Here k is in the reciprocal axes of the conventional cell. Valleys with a barrier of under 15 meV between them count as one. Where two bands cross, the interpolation can make the crossing look like a valley.", "The sums count the calculated bands' states within 1.2 eV of the band edges, with BoltzTraP2's limit on the Fermi function's argument (fd._FD_XMAX) set to 60. For the second set, our script finds the mean squared velocity at each energy in bins of 0.005 meV, on up to eight randomly shifted k-meshes.", "BoltzTraP2 interpolated the bands from 504 k-points that symmetry leaves distinct, and misses further points near the edges by about 1 meV. The crystal's lattice planes lie up to 8.3 Å apart, so each k-point near a band edge was put on a line of 12 across the zone, at right angles to those planes. As a check, the sums were repeated with lines of half as many, and with a Fourier series that is smoother from one line to the next, each time with other random shifts. That changes the given tables of Seebeck coefficients and conductivities by 4% or less, with a coefficient's size taken as at least 86 μV/K and at most 500.", "The highest power factor is sought among the dopings of 10¹⁷ to 10²¹ per cm³ that give the coefficient the carriers' own sign, and leave the Fermi level within 0.5 eV of the gap. At 300, 600 and 900 K it is still rising at one of those limits.", "The remaining notes are on the crystal's structure and ground state.", "An estimate puts this formula's other structure higher. It rests on a stored DFT result in VASP's r²SCAN+D4, shifted by a fit to the scale of our DFT code's r²SCAN+rVV10. Only the shift depends on a structure that a learned potential relaxed."]}, "run_times": {"this_property": ["Our DFT code, r²SCAN single point (24 atoms, 36 k-points): 13 s on 4 vCPUs (AMD EPYC).", "Our DFT code, r²SCAN single point (24 atoms, 144 k-points): 14 s on 16 vCPUs (AMD EPYC).", "Our DFT code, r²SCAN single point with band energies, 2 runs (24 atoms, 36 k-points): 8 s (bands at 47 k-points) and 19 s (bands at 81 k-points) on 16 vCPUs (AMD EPYC).", "Our DFT code, r²SCAN single point with band energies (24 atoms, 36 k-points, bands at 14 k-points): 14 s on 4 vCPUs (AMD EPYC).", "Our DFT code, r²SCAN+SOC single point with band energies, 5 runs (24 atoms, 36 k-points): from 28 s (bands at 38 k-points) to 3.3 min (bands at 164 k-points) on 16 vCPUs, summing to 8.8 min.", "BoltzTraP2, band interpolation and Boltzmann transport, 3 runs (24 atoms, 20 bands): from 35 s (504 irreducible k-points) to 42 s (295 irreducible k-points) on 4 vCPUs (AMD EPYC), summing to 1.9 min.", "BoltzTraP2, band interpolation and search for valleys (24 atoms, 20 bands, 181 irreducible k-points): 5 s on 4 vCPUs (AMD EPYC).", "Together these used 2.7 vCPU-hours."]}}